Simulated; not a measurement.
{"formula": "AgCuIn2Se4", "space_group": "I-4", "property": "second-order optical susceptibility", "method": {"name": "r²SCAN perturbation theory to third order, for the electrons at low frequency with the ions held, on the structure from r²SCAN+rVV10", "program": "The DFT code, with our own scripts for the figures over directions", "known_error": "The error of these figures isn't known, since our tests against measurement counted no such run."}, "notes": ["The response has local fields but no excitons, and keeps r²SCAN's own gap, which is about 0.1 eV on its k-mesh, though a mesh can miss the band edges.", "Copper's filled 3d levels lie too high in r²SCAN, which often makes the gap far too narrow, so the electrons' response may be several times too large.", "The remaining notes are on the crystal's structure and ground state.", "r²SCAN+rVV10 puts Cu's and Ag's filled d levels too high, so such a compound's gap is typically 0.6 to 1.1 eV too narrow, and can close."], "caution": "Some of these results are doubtful; see the notes after them.", "values": {"powder_d_pm_per_V": null, "largest_d_with_pump_and_harmonic_polarised_alike_pm_per_V": null}, "structure": {"cell": {"a": 5.911, "c": 11.831}, "sites": [["Ag", "2a", 0, 0, 0], ["Cu", "2c", 0, 0.5, 0.25], ["In", "2b", 0, 0, 0.5], ["In", "2d", 0, 0.5, 0.75], ["Se", "8g", 0.2338, 0.263, 0.3678]], "relaxed_in": "r²SCAN+rVV10", "starting_structure": "a calculated one from the Materials Project"}, "ground_state": {"method": "r²SCAN+rVV10", "program": "dft", "energy_above_hull_meV_per_atom": 4, "magnetic_order": "none"}, "notes_on_the_results": {"notes": ["This run failed a check, so its figures are only in these notes, as calculated, and aren't given as values. In r²SCAN+rVV10 the gap is only 0.11 eV, under our limit of 0.3 eV, below which a response of third order may be far off. In r²SCAN+rVV10 the least direct gap is only 0.11 eV, under our limit of 0.7 eV, below which a response of third order depends strongly on the gap, and may not be converged.", "d = χ⁽²⁾/2 in pm/V, with x, y and z along a, b and c: d₁₄ = −73.7, d₃₁ = +15.8, and symmetry gives the rest.", "Kurtz and Perry's root mean square over orientations, as for a powder, is 63.7 pm/V. With the pump and its harmonic polarised alike, d reaches 87.1 pm/V, at θ = 55° from z and φ = −39° from x.", "The electrons' refractive index at low frequency is 3.324 for light polarised across c and 3.373 along it. Miller's ratio, the powder's d over the cube of the mean susceptibility of 10.2, is 0.061 pm/V. The run bounds its own numerical error at 0.08 pm/V in an entry of d."]}, "run_times": {"this_property": ["r²SCAN DFPT Raman tensors and χ⁽²⁾ with their ground state (8 atoms, 4×4×4 k-mesh, 13×13×13 k-mesh for the density and further k-points of its own for the field's response): 30 min on 16 vCPUs (AMD EPYC)."]}}